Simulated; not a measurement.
{"material": "amorphous B₀.₉Y₀.₁O₁.₅ on InSb", "family": "amorphous insulators on silicon, germanium and other cubic channels", "design": {"channel": "InSb", "host": "B", "guest": "Y", "share": 0.1, "nitrogen": 0}, "what": "one cell of amorphous B₀.₉Y₀.₁O₁.₅", "formula": "Y5B45O75", "method": "Quenched from the melt with the learned potential PET-MAD, which also gave the vibrations, and relaxed with its cell in r²SCAN (our DFT code). The gap with vibrations is from one snapshot, so its difference from the gap at rest is noisy. A gap is at Γ. It passes over one filled level for every 20 anions, and up to as many empty ones that are spread over fewer than ten atoms. The optical permittivity is from r²SCAN in VASP.", "check_against_measurements": {"summary": "This method failed its check, against internal photoemission from one group on 12 channels and photoemission from seven groups on silicon. Between channels, a change in the insulator's conduction edge over the channel's valence edge was 0.68 eV off (root mean square), where 0.5 was allowed and predicting no change gives 0.70. A change of insulator was 0.69 eV off for electrons, against 0.64, and 0.87 for holes, against 0.92. Without silica, both were about twice as far off as predicting no change. Against internal photoemission, the conduction edges of insulators other than silica lay 0.5 eV too low on silicon, on average, and 0.5 eV too high on germanium. Barriers for holes were 0.7 eV too high on average, and Al₂O₃'s and HfO₂'s on silicon 0.9 to 2.3 eV too high. Nine of the alloy channels weren't compared, SiGe among them. The channel's gap, which the barrier for electrons subtracts, is unchecked, as are the density, the permittivity and the bonds.", "properties": {}}, "caveats": ["By our own rule, a cell is partly crystallised if its cations' strongest Bragg peak is over half a perfect crystal's. Glassy ones have 0.15 to 0.4 of it, and some lie between.", "The hybrid's gaps of these glasses can miss those of real films by about 2 eV either way. Silica's is 9.9 eV against a measured 8.9 (Afanas'ev and Stesmans, 2000)."], "quench_ps": 14.4, "partly_crystallised": false, "density_g_cm3": 2.196, "optical_permittivity_zz": 2.329, "gap_ev": {"r2scan": 5.705, "hse06": 6.822, "dielectric_dependent_pbe0": 9.368, "dielectric_dependent_pbe0_with_vibrations": 9.165}, "cations": {"B": {"anions_around": 3.067, "median_bond_angstrom": 1.369}, "Y": {"anions_around": 6.8, "median_bond_angstrom": 2.32}}, "largest_force_left_ev_angstrom": 0.022, "structure_from_learned_potential": {"lattice_angstrom": [[11.982, 0.0, 0.0], [0.0, 11.982, 0.0], [0.0, 0.0, 11.982]], "sites_fractional": [["O", 0.9988, 0.5679, 0.3405], ["O", 0.2148, 0.4019, 0.6176], ["O", 0.3174, 0.7742, 0.9007], ["O", 0.1341, 0.9911, 0.2465], ["B", 0.6965, 0.0332, 0.4795], ["O", 0.0825, 0.9513, 0.0633], ["B", 0.2594, 0.4507, 0.3186], ["O", 0.9309, 0.798, 0.5583], ["B", 0.6826, 0.082, 0.0206], ["O", 0.4863, 0.7288, 0.4055], ["O", 0.7004, 0.903, 0.8085], ["O", 0.7586, 0.1053, 0.5373], ["B", 0.5121, 0.1513, 0.591], ["O", 0.5284, 0.6783, 0.7518], ["B", 0.0482, 0.0355, 0.6446], ["O", 0.3445, 0.5508, 0.6509], ["B", 0.2934, 0.4579, 0.6817], ["B", 0.8988, 0.855, 0.4651], ["B", 0.7101, 0.2814, 0.756], ["B", 0.9747, 0.0587, 0.4529], ["B", 0.758, 0.2278, 0.5395], ["Y", 0.3284, 0.7177, 0.7067], ["B", 0.9821, 0.8417, 0.65], ["B", 0.2233, 0.213, 0.1856], ["O", 0.009, 0.5344, 0.7407], ["B", 0.5288, 0.0824, 0.3924], ["B", 0.9926, 0.2451, 0.9933], ["O", 0.7823, 0.3449, 0.1382], ["B", 0.1883, 0.4395, 0.5145], ["O", 0.309, 0.6674, 0.0686], ["O", 0.4607, 0.0951, 0.3026], ["B", 0.205, 0.9337, 0.3157], ["O", 0.0565, 0.0849, 0.7461], ["O", 0.318, 0.41, 0.9812], ["Y", 0.5819, 0.8566, 0.6798], ["O", 0.7489, 0.4548, 0.2935], ["B", 0.5075, 0.01, 0.9641], ["B", 0.6822, 0.4471, 0.8755], ["O", 0.8839, 0.2991, 0.297], ["O", 0.1701, 0.1258, 0.0999], ["O", 0.8851, 0.2224, 0.0124], ["O", 0.6682, 0.277, 0.48], ["B", 0.7934, 0.2484, 0.0772], ["B", 0.4936, 0.6665, 0.3078], ["O", 0.1799, 0.5224, 0.278], ["O", 0.4051, 0.6765, 0.2361], ["O", 0.4297, 0.8081, 0.5759], ["O", 0.0223, 0.4507, 0.1837], ["O", 0.1423, 0.2945, 0.2171], ["O", 0.9856, 0.2745, 0.7645], ["O", 0.4261, 0.8753, 0.7808], ["B", 0.3962, 0.3532, 0.1774], ["B", 0.7717, 0.946, 0.882], ["O", 0.8682, 0.2691, 0.495], ["O", 0.4836, 0.0929, 0.4975], ["O", 0.6706, 0.7335, 0.5472], ["O", 0.7636, 0.2678, 0.6577], ["O", 0.5369, 0.0847, 0.6831], ["O", 0.107, 0.6812, 0.4623], ["Y", 0.6218, 0.4882, 0.1433], ["O", 0.5108, 0.2643, 0.598], ["B", 0.409, 0.6437, 0.1258], ["B", 0.348, 0.0781, 0.3025], ["B", 0.0619, 0.5824, 0.4359], ["O", 0.1458, 0.6904, 0.7121], ["B", 0.4059, 0.7587, 0.478], ["O", 0.347, 0.4176, 0.2561], ["O", 0.694, 0.4876, 0.9743], ["B", 0.192, 0.7502, 0.4283], ["O", 0.8214, 0.5122, 0.5585], ["O", 0.4949, 0.598, 0.0738], ["O", 0.9534, 0.1369, 0.3726], ["O", 0.1941, 0.0285, 0.9219], ["O", 0.082, 0.487, 0.5018], ["O", 0.9399, 0.8097, 0.75], ["O", 0.3101, 0.5847, 0.8824], ["Y", 0.9199, 0.4005, 0.6373], ["O", 0.0718, 0.8754, 0.8813], ["B", 0.0752, 0.6133, 0.726], ["B", 0.5804, 0.3335, 0.5317], ["B", 0.2944, 0.3016, 0.0032], ["B", 0.1153, 0.951, 0.953], ["O", 0.7061, 0.1765, 0.0801], ["O", 0.0628, 0.9223, 0.639], ["O", 0.3097, 0.974, 0.336], ["B", 0.5589, 0.1286, 0.7887], ["B", 0.0729, 0.3547, 0.1503], ["O", 0.3162, 0.2738, 0.1167], ["B", 0.1289, 0.021, 0.139], ["O", 0.0251, 0.0946, 0.5498], ["O", 0.7478, 0.371, 0.8186], ["B", 0.9625, 0.8632, 0.8489], ["O", 0.5881, 0.484, 0.8041], ["O", 0.9459, 0.9514, 0.4287], ["O", 0.6826, 0.9263, 0.527], ["B", 0.8055, 0.3694, 0.2513], ["B", 0.3137, 0.6733, 0.9578], ["O", 0.8026, 0.8146, 0.4146], ["B", 0.7168, 0.8173, 0.4925], ["O", 0.4998, 0.3543, 0.1478], ["O", 0.2756, 0.1598, 0.2733], ["B", 0.0293, 0.1828, 0.7987], ["O", 0.2599, 0.4218, 0.4288], ["O", 0.0557, 0.3238, 0.042], ["Y", 0.6901, 0.5531, 0.4552], ["O", 0.5659, 0.4422, 0.5225], ["B", 0.5575, 0.5813, 0.7768], ["O", 0.3053, 0.4113, 0.7876], ["O", 0.1648, 0.8396, 0.3636], ["O", 0.5845, 0.0263, 0.0451], ["B", 0.0658, 0.514, 0.2665], ["O", 0.4317, 0.924, 0.9758], ["O", 0.2946, 0.7245, 0.4667], ["B", 0.3117, 0.4685, 0.8831], ["B", 0.1782, 0.1355, 0.9643], ["O", 0.0545, 0.1715, 0.9226], ["O", 0.5853, 0.6042, 0.2923], ["O", 0.6389, 0.0557, 0.3823], ["B", 0.3947, 0.8636, 0.8866], ["O", 0.752, 0.0442, 0.941], ["O", 0.6294, 0.2159, 0.8052], ["O", 0.5025, 0.0804, 0.8739], ["O", 0.2516, 0.222, 0.9375], ["O", 0.8782, 0.9066, 0.9093], ["B", 0.9015, 0.237, 0.3898]]}, "structure_after_r2scan": {"lattice_angstrom": [[11.732, -0.045, 0.237], [-0.045, 11.248, 0.088], [0.237, 0.088, 12.216]], "sites_fractional": [["O", 0.9988, 0.5367, 0.358], ["O", 0.2006, 0.3944, 0.6555], ["O", 0.3176, 0.7646, 0.9121], ["O", 0.1289, 0.9243, 0.2264], ["B", 0.6706, 0.0644, 0.4526], ["O", 0.0639, 0.9206, 0.0512], ["B", 0.2614, 0.4111, 0.3604], ["O", 0.9175, 0.8425, 0.5441], ["B", 0.6813, 0.1057, 0.9984], ["O", 0.46, 0.7232, 0.4185], ["O", 0.7022, 0.9315, 0.7691], ["O", 0.7422, 0.1345, 0.5035], ["B", 0.4899, 0.1792, 0.5864], ["O", 0.5429, 0.6672, 0.6924], ["B", 0.0839, 0.0465, 0.6423], ["O", 0.3659, 0.521, 0.6644], ["B", 0.2977, 0.4343, 0.7042], ["B", 0.9151, 0.9079, 0.4494], ["B", 0.7064, 0.2941, 0.7423], ["B", 0.0271, 0.103, 0.4561], ["B", 0.7564, 0.2583, 0.5248], ["Y", 0.3406, 0.7023, 0.7162], ["B", 0.9822, 0.8551, 0.6331], ["B", 0.2052, 0.1915, 0.1883], ["O", 0.9789, 0.5434, 0.7646], ["B", 0.4879, 0.1066, 0.3915], ["B", 0.015, 0.2604, 0.9831], ["O", 0.8073, 0.3668, 0.1231], ["B", 0.1722, 0.4087, 0.5484], ["O", 0.3137, 0.649, 0.0784], ["O", 0.4157, 0.0837, 0.3116], ["B", 0.1789, 0.8827, 0.3189], ["O", 0.0975, 0.0884, 0.7447], ["O", 0.3565, 0.3846, 0.994], ["Y", 0.5821, 0.8535, 0.6567], ["O", 0.7653, 0.4765, 0.2772], ["B", 0.5031, 0.0196, 0.9531], ["B", 0.6535, 0.4537, 0.8596], ["O", 0.8883, 0.3027, 0.2844], ["O", 0.1637, 0.0958, 0.0989], ["O", 0.9052, 0.2292, 0.0021], ["O", 0.6661, 0.3419, 0.4881], ["B", 0.8102, 0.2661, 0.0603], ["B", 0.4774, 0.6534, 0.3272], ["O", 0.1947, 0.493, 0.312], ["O", 0.394, 0.6609, 0.2509], ["O", 0.409, 0.8254, 0.5782], ["O", 0.0529, 0.4768, 0.181], ["O", 0.1291, 0.2846, 0.1991], ["O", 0.9883, 0.268, 0.7681], ["O", 0.4441, 0.8564, 0.789], ["B", 0.3962, 0.3233, 0.2076], ["B", 0.7678, 0.9655, 0.8494], ["O", 0.8658, 0.3005, 0.4825], ["O", 0.4461, 0.1356, 0.4942], ["O", 0.6971, 0.7443, 0.492], ["O", 0.7644, 0.2714, 0.646], ["O", 0.5215, 0.1015, 0.6672], ["O", 0.0775, 0.6456, 0.5076], ["Y", 0.6218, 0.4885, 0.1401], ["O", 0.5001, 0.2997, 0.6036], ["B", 0.412, 0.6451, 0.14], ["B", 0.3033, 0.0524, 0.3178], ["B", 0.0015, 0.551, 0.4756], ["O", 0.1584, 0.665, 0.7434], ["B", 0.3786, 0.7608, 0.4911], ["O", 0.3465, 0.3538, 0.3044], ["O", 0.6618, 0.4622, 0.9648], ["B", 0.1609, 0.7124, 0.4574], ["O", 0.8879, 0.5462, 0.524], ["O", 0.5133, 0.6277, 0.0905], ["O", 0.0125, 0.1974, 0.388], ["O", 0.1968, 0.0018, 0.9221], ["O", 0.0609, 0.4334, 0.5284], ["O", 0.9405, 0.804, 0.7278], ["O", 0.3287, 0.565, 0.8949], ["Y", 0.9211, 0.4026, 0.6573], ["O", 0.0633, 0.8556, 0.8679], ["B", 0.0673, 0.6066, 0.7523], ["B", 0.5823, 0.3753, 0.564], ["B", 0.3233, 0.2731, 0.0232], ["B", 0.107, 0.9254, 0.9454], ["O", 0.713, 0.201, 0.0594], ["O", 0.0784, 0.9261, 0.6289], ["O", 0.2714, 0.9418, 0.3584], ["B", 0.5491, 0.1357, 0.7731], ["B", 0.0844, 0.3723, 0.1368], ["O", 0.3218, 0.2462, 0.1377], ["B", 0.1191, 0.9791, 0.1304], ["O", 0.0733, 0.1238, 0.5556], ["O", 0.7414, 0.3961, 0.7912], ["B", 0.9568, 0.857, 0.8272], ["O", 0.5631, 0.4908, 0.797], ["O", 0.9927, 0.9945, 0.4202], ["O", 0.6567, 0.9463, 0.491], ["B", 0.823, 0.3854, 0.2344], ["B", 0.3221, 0.6571, 0.9687], ["O", 0.8207, 0.8884, 0.389], ["B", 0.726, 0.8512, 0.4539], ["O", 0.4989, 0.3485, 0.1708], ["O", 0.2231, 0.1279, 0.2831], ["B", 0.0539, 0.1828, 0.8008], ["O", 0.2545, 0.3864, 0.4699], ["O", 0.0701, 0.3525, 0.0268], ["Y", 0.7208, 0.5578, 0.4383], ["O", 0.5945, 0.4907, 0.598], ["B", 0.5566, 0.5494, 0.6979], ["O", 0.3136, 0.3812, 0.8067], ["O", 0.1351, 0.7829, 0.3677], ["O", 0.5775, 0.055, 0.0281], ["B", 0.0821, 0.5039, 0.2874], ["O", 0.4338, 0.9233, 0.9759], ["O", 0.2675, 0.7137, 0.5003], ["B", 0.3358, 0.4423, 0.8969], ["B", 0.1926, 0.1115, 0.9718], ["O", 0.0815, 0.1796, 0.9181], ["O", 0.5722, 0.5858, 0.318], ["O", 0.6026, 0.1007, 0.3708], ["B", 0.4014, 0.8537, 0.8917], ["O", 0.7462, 0.064, 0.9148], ["O", 0.6219, 0.2269, 0.7919], ["O", 0.4921, 0.0784, 0.8552], ["O", 0.2838, 0.1901, 0.9569], ["O", 0.871, 0.915, 0.8792], ["B", 0.9213, 0.27, 0.3857]]}, "run_times": ["r²SCAN and HSE06 on the channel's crystal in our DFT code (8 atoms): 59 s on 16 vCPUs (AMD EPYC).", "melt, quench and vibrations of the glass with PET-MAD, 6 runs (125 atoms): 1,963 to 2,619 s each on 4 vCPUs (AMD EPYC).", "r²SCAN relaxation of the glass in our DFT code, 6 runs (125 atoms): 328 to 1,206 s each on 16 vCPUs (Intel Xeon).", "levels of the glass in our DFT code, once with HSE06 and twice with dielectric-dependent PBE0, 6 runs (125 atoms): 418 to 707 s each on 16 vCPUs (Intel Xeon).", "melt and quench of the insulator on the channel with PET-MAD, 10 runs (325 atoms): 1,484 to 2,326 s each on 16 vCPUs (AMD EPYC, Intel Xeon).", "r²SCAN relaxation of the stack in our DFT code, 10 runs (325 atoms): 506 to 1,696 s each on 16 vCPUs (AMD EPYC, Intel Xeon)."]}